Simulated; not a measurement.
{"formula": "TaMnRhGa", "space_group": "F-43m", "property": "Bader charges", "method": {"name": "r²SCAN, with Bader's analysis of the density", "program": "our DFT code", "known_error": "In our tests on over 100 crystals, our DFT code's and VASP's mean charges of an element differed by 0.01 e in the median, and by about 0.3 e at most, in perchlorates, where our DFT code's match a calculation with all the electrons."}, "notes": ["A Bader charge is not an oxidation state: in a salt it's usually smaller, and in an alloy it also counts how the atoms share the space.", "Our own script averages the atoms' charges, and gives any maximum of the density on a bond between two like atoms of a non-metal or metalloid to those atoms.", "The values leave out spin–orbit coupling.", "The remaining notes are on the crystal's structure and ground state.", "In an intermetallic compound, boride, carbide or silicide of a transition metal, the gap in r²SCAN can be too wide as well as too narrow."], "values": {"mean_charges_e": {"Ta": 1.2, "Mn": -0.15, "Rh": -1.24, "Ga": 0.19}, "mean_basin_volumes_Å3": {"Ta": 13.2, "Mn": 12.4, "Rh": 17.6, "Ga": 12.3}}, "structure": {"cell": {"a": 6.056}, "sites": [["Ta", "4a", 0, 0, 0], ["Mn", "4c", 0.25, 0.25, 0.25], ["Rh", "4d", 0.75, 0.75, 0.75], ["Ga", "4b", 0.5, 0.5, 0.5]], "relaxed_in": "r²SCAN", "starting_structure": "a calculated one from the Open Quantum Materials Database"}, "ground_state": {"method": "r²SCAN", "program": "our DFT code", "energy_above_hull_meV_per_atom": 89, "magnetic_order": "none"}, "run_times": {"this_property": ["Our DFT code, r²SCAN single point with Bader charges (4 atoms, 9×9×9 k-mesh): 13 s on 4 vCPUs (AMD EPYC)."]}}